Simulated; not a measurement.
{"formula": "CsAsSe2", "space_group": "Pbca", "property": "point defect", "of": {"defect": "Ce on As's site"}, "method": {"name": "r²SCAN+rVV10 supercell at one k-point, searched from several starting structures in PBEsol, corrected for its size, and set against HSE06's band edges", "program": "VASP 6.6.1, with our DFT code for the band edges and the permittivity, and pydefect 0.10.1 for the correction", "known_error": "Levels of a 4f shell weren't checked against measurement, but in r²SCAN Eu's lay 1.1 and 2.9 eV nearer the valence band, in two crystals, than an empirical model of spectra puts them; formation energies were 0.5 eV off for Schottky and Frenkel pairs, nearly all in halides, and a like calculation of neutral oxygen vacancies was 0.8 eV off."}, "notes": ["Charges from +1 to −3 were calculated, in a supercell of 64 atoms whose images lie 11.8 Å apart. There, at one mean-value k-point, away from Γ, VASP relaxed 23 defect structures with PBEsol, and then, with r²SCAN+rVV10, the best at each charge that the defect held. A relaxation stops, often at its first step in the second functional, once it is predicted to gain under 4 meV more in the first or 8 meV in the second, and that gain is counted. One that runs out of steps may have up to 50 meV left. The size correction (after Kumagai and Oba) uses a static permittivity of 6.9 to 9.1 by axis.", "Only the nearest neighbours are listed, so longer bonds may be left out.", "The remaining notes are on the crystal's structure and ground state.", "A real form can lie above another if it is made at high pressure or temperature. DFT can also misrank two forms, as r²SCAN puts rutile above anatase, and hcp Co above bcc.", "The gap in r²SCAN+rVV10 is typically 20 to 30% too narrow, by our tests."], "caution": "Some of these results are doubtful; see the notes after them.", "structure": {"cell": {"a": 6.806, "b": 9.651, "c": 16.533}, "sites": [["Cs", "8c", 0.1352, 0.1953, 0.0767], ["As", "8c", 0.2379, 0.0294, 0.2847], ["Se", "8c", 0.0155, 0.6323, 0.7153], ["Se", "8c", 0.1353, 0.029, 0.4184]], "relaxed_in": "r²SCAN+rVV10", "starting_structure": "a measured one from the Crystallography Open Database"}, "values": {"stable_charges": null, "transition_levels": null, "formation_energy_with_fermi_level_at_valence_band_top_eV": null, "formation_energy_with_fermi_level_in_mid_gap_eV": null}, "ground_state": {"method": "r²SCAN+rVV10", "program": "our DFT code", "energy_above_hull_meV_per_atom": 7, "magnetic_order": "none"}, "notes_on_the_results": {"notes": ["The band edges are HSE06's, by our DFT code, 2.0 eV apart. Aligned by the mean electrostatic potential, HSE06's valence-band top lies 0.20 eV below r²SCAN+rVV10's, and its conduction-band bottom 0.25 eV above r²SCAN+rVV10's, whose gap is 1.54 eV with the supercell's settings. Unless it is said below, a deep level stays put while those edges move, so its depth changes by that edge's shift.", "The defect's levels aren't settled, since at a charge of +1, −1 and −2 a run didn't finish or didn't settle, and at a charge of −3 the whole cell rearranged. Started from the same rearrangement, the perfect supercell gains nothing that matters in PBEsol, so the rearrangement is the defect's own, and reaches too far for this cell.", "The study goes on without counting those runs of the defect, so none of the numbers below is settled. As the Fermi level rises through the gap, the defect's charge goes from +1 to 0, then −1, then −2. (+1/0) lies 0.25 eV above the valence-band top and 1.75 eV below the conduction-band bottom. (0/−1) lies 1.35 eV above the valence-band top and 0.65 eV below the conduction-band bottom. (−1/−2) lies 1.42 eV above the valence-band top and 0.58 eV below the conduction-band bottom.", "At a charge of +1, it has 4 Se at 2.62 to 3.16 Å, where As had 3 Se at 2.32 to 2.46 Å, and lies 0.5 Å off the site, and one Se atom has moved 0.8 Å towards the defect's site. At a charge of 0, with one unpaired electron and 95% of the atoms' spin on one Ce, it has 4 Se at 2.69 to 3.23 Å, where As had 3 Se at 2.32 to 2.46 Å, and lies 0.5 Å off the site. At a charge of −1, it has 5 Se at 2.63 to 2.96 Å, where As had 3 Se at 2.32 to 2.46 Å, and lies 0.9 Å off the site, and one As atom has moved 1.3 Å off its site. At a charge of −2, with one unpaired electron and 97% of the atoms' spin on one Ce, it has 5 Se at 2.71 to 3.04 Å, where As had 3 Se at 2.32 to 2.46 Å, and lies 0.9 Å off the site, and one As atom has moved 1.4 Å off its site.", "Formation energy, not settled: 1.95 eV with the Fermi level in mid-gap (1.70 eV at the valence-band top and 0.72 eV at the conduction-band bottom), under the conditions of growth that favour the defect most, with chemical potentials, counted from the elements at 0 K, of −5.12 eV for Ce and −0.06 eV for As, in equilibrium with solid CsCeSe₂ (structure by analogy).", "At a charge of −1 the defect can capture a hole from the valence-band top, which frees 1.35 eV. Its luminescence isn't settled, since its levels aren't, so these numbers are only for information. The atoms then move, by 22.5 amu^½ Å in mass-weighted distance, and give 1.01 eV to phonons, so the emission peaks at 0.34 eV. Of that relaxation, 0.07 eV is the correction for the cell's size, mostly for the ions' polarisation beyond it. The motion and its forces are only those within the cell. By the forces that set off that motion, the phonons' mean energy is 7 meV, and so the Huang–Rhys factor is 143. That makes the band 0.20 eV wide at half its height in the cold, and 0.54 eV at 300 K. The two states' parabolas cross 0.03 eV up, which is the classical barrier to capture without light. Any error in HSE06's gap passes into these energies.", "At a charge of +1, −1, −2 and −3 at least one starting structure didn't settle, or rearranged the whole cell, and is left out. Where Ce has a partly filled d or f shell, its levels are less sure, since r²SCAN misplaces such a shell. Spin–orbit coupling is left out, though it is strong in the f shell of Ce.", "These further numbers aren't settled. Another state at a charge of −3 isn't counted, since the whole cell rearranged. If it is counted, then by r²SCAN+rVV10's own states, at +1, 0, −1, −2 and −3, the uncounted state at a charge of −3 misses being stable by 0.45 eV.", "The remaining notes are on the crystal's structure and ground state.", "The crystal lies 7 meV per atom above another structure of this formula, a measured one (COD 2208447) in space group P2_1/c."]}, "run_times": {"this_property": ["Our DFT code, r²SCAN single point (32 atoms, 12 k-points): 24 s on 4 vCPUs (AMD EPYC).", "Our DFT code, r²SCAN single point (32 atoms, 40 k-points): 21 s on 16 vCPUs (AMD EPYC).", "Our DFT code, r²SCAN single point with band energies, 3 runs (32 atoms): from 23 s (12 k-points, bands at 18 k-points) to 31 s (12 k-points, bands at 39 k-points) on 16 vCPUs, summing to 80 s.", "Our DFT code, HSE06 single point with band energies (32 atoms, 6 k-points, bands at 2 k-points): 4.2 min on 32 vCPUs (Intel Xeon).", "Our DFT code, r²SCAN DFPT Γ-point phonons, permittivity and Born charges with their ground state (32 atoms, 18 k-points, further k-points of its own for the field's response): 8.1 min on 16 vCPUs (Intel Xeon).", "pydefect, finite-size charge corrections, 22 runs: 2 to 4 s each on 4 vCPUs, summing to 60 s.", "Its runs, timed or not, include those on the perfect crystal, and any on an element, but not those behind its hull of competing phases."]}}